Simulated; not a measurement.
{"material": "amorphous SiO₂/largely crystalline HfO₂ with an oxide layer of 75% Pr and 25% P", "family": "dipole layers between amorphous silica and largely crystalline hafnia", "design": {"dopant": "Pr", "codopant": "P", "share": 25}, "added_cations_1e14_per_cm2": {"P": 1.81, "Pr": 5.44}, "method": "Learned potentials made this structure. NEP89 quenched the two films, and PET-MAD relaxed them, and then, with every mass set to 25 u, melted the middle of the stack at 5000 K, held it at 3200 K for 4.5 ps, cooled it to 1400 K in 9 ps and then to 100 K, and relaxed it. r²SCAN in our DFT code at 500 eV (PAW, Γ point, dipole correction) then relaxed it for up to 12 steps, towards 0.12 eV/Å. Atoms tagged 0 stayed where the potentials put them, and those tagged 2 moved as one body. The undoped stacks' and crystalline oxides' values were calculated beforehand in our DFT code, with the same PAW files. A threshold shift is the vacuum step of a blank, which is the same stack with a layer of HfO₂, less this stack's. The learned potential is poor for open 4f shells, so it melted La in place of Pr, and only the DFT relaxation tells the two apart. There Pr is trivalent, with its 4f electrons held in the core, so their levels are left out of the gap. In trials with P alone, no chain of bonds joined the silica to the hafnia in 3 of 16 cells. The shift of such a cell is that of two separate faces with the oxide between them, and not of a bonded gate stack.", "check_against_measurements": "This method missed its check: for six elements, differences between mean shifts were 0.32 V off, where 0.25 was allowed and predicting no change gives 0.44. That supports a large change's direction, and not its size. The other quantities are unchecked. No measured shift was compared for P. No measured shift was compared for Pr.", "limits": "There is no silicon channel, gate metal or fixed charge, and the layer was put at the interface by hand. The potentials have no explicit long-range electrostatics. PET-MAD's energies favour large dipoles more than r²SCAN's do, so it probably exaggerates differences between layers. The slab's free faces can set its gap. The melt's height is fixed by an assumed volume for each oxide, which the added thickness mostly repeats.", "note": "This is one small glass. Its step scatters from glass to glass by 0.6 to 1.2 V, depending on the layer, so only the mean of many is a prediction. A state's shares are as our DFT code divides it among the atoms, and another division would give other shares.", "caution": "Some of these results are doubtful; see the notes after them.", "zero_of_the_shifts": "The blank only adds HfO₂ to HfO₂, which should shift nothing, yet its vacuum step lies 0.26 ± 0.05 V from that of the stack with no layer, for an unknown cause. So the zero of these shifts is unsure by about that much, and those from the blank were mostly more negative than the measured ones.", "threshold_shift_of_all_cells_V": {"mean": -0.484, "standard_error": 0.085, "cells": 127, "mean_from_the_stack_with_no_layer": -0.223}, "r2SCAN": {"vacuum_step_hafnia_less_silica_eV": -1.676, "slab_gap_eV": 3.954, "highest_filled_state_shares": {"O": 0.96, "Si": 0.02, "Hf": 0.0, "Pr": 0.01, "P": 0.0}, "lowest_empty_state_shares": {"O": 0.39, "Si": 0.0, "Hf": 0.61, "Pr": 0.0, "P": 0.0}, "threshold_shift_V": 0.032, "largest_force_left_eV_per_angstrom": 0.927, "dopants": {"P": {"effective_coordination_number": 3.91, "oxygen_bond_angstrom": 1.541, "share_of_its_oxygens_on_Si": 0.12, "share_of_its_oxygens_on_Hf": 0.25}, "Pr": {"effective_coordination_number": 5.98, "oxygen_bond_angstrom": 2.417, "share_of_its_oxygens_on_Si": 0.31, "share_of_its_oxygens_on_Hf": 0.52}}, "Si_O_Si_bridges": 43, "oxygens_on_one_Si": 10, "O_O_bonds": 0}, "structure_from_the_learned_potentials": {"cell_angstrom": [10.5, 10.5, 30.0], "elements": "O Si Si O O Si Si O O Si O O Si O O O O O Si O O O O O O O O O Si O O Si O O O Si Si O O O Si O O O Si O O Si O O Si Si Si O Si O O O O Si O O Si Si Si O Si Si O O O O O O Hf O Hf Hf O O O O Hf Hf O Hf O O O O O O Hf Hf O O Hf Hf O O Hf O O Hf Hf O O O O Hf Hf O O Hf O O Hf O O O O O Hf O O Hf O Hf O Hf O O O O Hf O O O Hf O O O O Hf O O O O Pr O P Pr Pr O P Pr O O O Pr O Pr O O O O", "tags": "0111010000010110100011110101010100000000111101111010001110010101110110011122112221212211122212112211221222211112112111221212121112222212112211211111111111111111111111", "positions_angstrom": [[0.079, 10.281, 7.831], [8.543, 3.891, 11.815], [6.449, 6.553, 10.189], [1.06, 3.829, 10.034], [1.404, 2.57, 7.627], [6.884, 3.774, 9.174], [5.028, 10.358, 7.195], [2.867, 2.865, 5.517], [10.083, 4.404, 7.851], [9.795, 4.608, 6.239], [2.537, 8.238, 8.599], [8.058, 3.49, 10.265], [1.362, 2.436, 6.006], [9.117, 9.383, 11.877], [3.985, 9.535, 11.13], [9.0, 10.304, 5.672], [7.731, 7.258, 10.905], [5.268, 10.115, 8.774], [1.043, 3.939, 8.427], [8.203, 4.44, 5.888], [8.597, 9.174, 9.328], [5.006, 2.844, 15.655], [2.718, 3.725, 14.465], [0.735, 8.942, 10.3], [4.459, 1.349, 6.892], [0.88, 10.472, 12.548], [0.972, 0.906, 5.615], [5.479, 7.737, 9.718], [0.024, 10.211, 6.193], [1.709, 4.985, 12.398], [4.045, 9.175, 6.662], [4.744, 4.423, 10.882], [6.815, 3.069, 7.671], [0.403, 8.743, 5.672], [2.076, 5.134, 8.032], [9.358, 0.05, 8.883], [3.682, 5.298, 8.254], [0.218, 3.483, 5.479], [10.279, 6.094, 5.789], [7.656, 1.917, 5.552], [5.562, 1.327, 15.054], [9.759, 4.972, 11.54], [5.706, 5.703, 11.418], [3.962, 3.729, 12.084], [0.621, 7.326, 6.412], [3.83, 5.27, 9.854], [7.549, 4.692, 12.888], [5.227, 9.313, 10.184], [6.615, 9.66, 11.032], [2.228, 7.192, 6.202], [0.069, 10.045, 11.272], [4.264, 2.882, 6.363], [7.805, 0.562, 6.417], [8.265, 0.832, 7.962], [3.412, 3.23, 15.82], [5.563, 3.33, 10.034], [6.778, 5.438, 9.046], [6.435, 10.212, 6.413], [4.238, 3.925, 7.62], [0.786, 5.078, 11.07], [4.31, 6.599, 7.5], [1.115, 6.461, 10.29], [3.308, 7.849, 7.21], [3.084, 4.619, 13.154], [1.138, 7.747, 9.298], [9.977, 0.696, 10.23], [7.058, 3.302, 6.1], [8.001, 8.868, 10.801], [7.101, 1.502, 14.608], [5.545, 3.432, 5.483], [0.199, 7.421, 7.997], [9.066, 2.64, 12.703], [7.423, 8.861, 18.409], [1.55, 3.468, 19.918], [4.26, 3.799, 22.996], [0.378, 3.801, 24.47], [8.657, 7.228, 18.824], [5.967, 6.417, 13.686], [5.676, 5.554, 22.513], [3.146, 5.548, 22.708], [2.82, 0.297, 24.518], [9.68, 5.354, 18.807], [6.924, 2.048, 24.096], [0.457, 5.337, 20.348], [8.398, 5.549, 22.708], [6.925, 9.047, 24.096], [1.929, 10.476, 15.274], [5.239, 0.291, 16.296], [4.626, 0.383, 20.836], [8.07, 7.297, 24.52], [5.629, 3.802, 24.468], [5.673, 2.051, 22.51], [3.316, 3.974, 19.127], [1.675, 9.046, 24.097], [9.719, 3.775, 20.878], [5.213, 8.176, 14.13], [1.675, 5.547, 24.098], [4.262, 7.299, 22.997], [10.139, 7.244, 20.668], [2.162, 8.61, 19.411], [1.675, 2.048, 24.096], [0.379, 0.301, 24.469], [3.949, 2.1, 18.986], [9.512, 3.798, 22.996], [9.511, 7.3, 22.996], [0.378, 7.303, 24.472], [0.424, 2.052, 22.512], [7.069, 0.786, 19.52], [9.642, 0.24, 20.885], [3.552, 7.255, 19.168], [6.1, 5.556, 20.414], [3.147, 9.048, 22.708], [7.158, 5.638, 18.49], [8.264, 3.757, 18.893], [8.07, 0.297, 24.518], [4.552, 0.955, 13.857], [8.664, 0.106, 18.265], [4.462, 3.93, 20.82], [2.82, 7.295, 24.52], [3.146, 2.05, 22.707], [7.398, 7.11, 20.482], [8.397, 9.049, 22.708], [5.936, 4.551, 17.122], [2.821, 3.798, 24.521], [6.184, 3.125, 18.52], [9.51, 0.299, 22.995], [9.414, 2.06, 18.798], [5.663, 2.097, 20.251], [1.58, 0.51, 20.081], [4.26, 0.299, 22.995], [5.628, 0.303, 24.469], [0.426, 5.553, 22.513], [8.397, 2.05, 22.706], [5.628, 7.302, 24.471], [0.541, 9.237, 20.392], [0.425, 9.052, 22.512], [2.14, 5.8, 19.312], [6.108, 5.662, 15.486], [6.925, 5.547, 24.097], [5.675, 9.052, 22.513], [4.557, 7.222, 20.842], [7.121, 3.835, 20.629], [8.071, 3.797, 24.52], [0.244, 1.951, 20.379], [9.947, 8.538, 14.859], [4.602, 8.59, 18.146], [9.858, 9.013, 18.796], [3.616, 4.288, 17.033], [3.152, 0.126, 18.257], [0.099, 1.804, 15.277], [9.097, 7.324, 15.184], [9.104, 0.217, 14.124], [6.159, 9.212, 20.275], [8.653, 7.316, 16.697], [1.2, 1.061, 16.033], [3.3, 9.755, 13.284], [9.7, 5.966, 14.863], [7.741, 7.546, 14.393], [7.86, 3.793, 16.855], [8.813, 3.804, 14.773], [0.766, 0.558, 17.406], [6.343, 8.765, 16.247], [4.018, 5.837, 13.572], [8.296, 10.413, 16.411], [4.751, 5.559, 18.768], [2.399, 2.097, 16.452]]}, "structure_after_r2SCAN": {"cell_angstrom": [10.5, 10.5, 30.0], "elements": "O Si Si O O Si Si O O Si O O Si O O O O O Si O O O O O O O O O Si O O Si O O O Si Si O O O Si O O O Si O O Si O O Si Si Si O Si O O O O Si O O Si Si Si O Si Si O O O O O O Hf O Hf Hf O O O O Hf Hf O Hf O O O O O O Hf Hf O O Hf Hf O O Hf O O Hf Hf O O O O Hf Hf O O Hf O O Hf O O O O O Hf O O Hf O Hf O Hf O O O O Hf O O O Hf O O O O Hf O O O O Pr O P Pr Pr O P Pr O O O Pr O Pr O O O O", "tags": "0111010000010110100011110101010100000000111101111010001110010101110110011122112221212211122212112211221222211112112111221212121112222212112211211111111111111111111111", "positions_angstrom": [[0.079, 10.281, 7.831], [8.593, 3.613, 11.735], [6.613, 6.52, 10.182], [1.093, 3.798, 10.024], [1.404, 2.57, 7.627], [6.948, 3.692, 9.191], [5.028, 10.358, 7.195], [2.867, 2.865, 5.517], [10.083, 4.404, 7.851], [9.795, 4.608, 6.239], [2.537, 8.238, 8.599], [8.106, 3.187, 10.209], [1.362, 2.436, 6.006], [9.149, 9.436, 11.842], [4.013, 9.29, 11.061], [9.0, 10.304, 5.672], [7.858, 7.25, 10.926], [5.268, 10.115, 8.774], [1.043, 3.939, 8.427], [8.203, 4.44, 5.888], [8.617, 9.171, 9.32], [5.139, 2.809, 15.261], [2.724, 3.874, 14.389], [0.757, 8.922, 10.301], [4.459, 1.349, 6.892], [0.927, 10.495, 12.478], [0.972, 0.906, 5.615], [5.67, 7.686, 9.617], [0.024, 10.211, 6.193], [1.593, 4.983, 12.385], [4.045, 9.175, 6.662], [4.81, 4.484, 10.876], [6.815, 3.069, 7.671], [0.403, 8.743, 5.672], [2.076, 5.134, 8.032], [9.358, 0.05, 8.883], [3.682, 5.298, 8.254], [0.218, 3.483, 5.479], [10.279, 6.094, 5.789], [7.656, 1.917, 5.552], [5.328, 1.176, 14.73], [9.707, 4.815, 11.46], [5.815, 5.727, 11.421], [3.967, 3.854, 12.067], [0.621, 7.326, 6.412], [3.9, 5.333, 9.845], [7.653, 4.314, 12.863], [5.281, 9.223, 10.135], [6.632, 9.619, 11.017], [2.228, 7.192, 6.202], [0.1, 10.06, 11.225], [4.264, 2.882, 6.363], [7.805, 0.562, 6.417], [8.265, 0.832, 7.962], [3.56, 3.199, 15.579], [5.599, 3.36, 10.051], [6.987, 5.355, 9.114], [6.435, 10.212, 6.413], [4.238, 3.925, 7.62], [0.728, 5.042, 11.023], [4.31, 6.599, 7.5], [1.056, 6.435, 10.27], [3.308, 7.849, 7.21], [3.038, 4.755, 13.062], [1.139, 7.732, 9.29], [10.015, 0.712, 10.197], [7.058, 3.302, 6.1], [8.036, 8.865, 10.798], [6.796, 0.704, 14.202], [5.545, 3.432, 5.483], [0.199, 7.421, 7.997], [9.288, 2.419, 12.608], [7.722, 8.879, 18.104], [1.769, 3.444, 19.521], [4.542, 3.767, 22.631], [0.66, 3.77, 24.106], [8.89, 7.221, 18.487], [5.798, 6.698, 13.648], [5.958, 5.522, 22.148], [3.428, 5.516, 22.343], [3.102, 0.265, 24.154], [9.955, 5.357, 18.42], [7.206, 2.016, 23.732], [0.696, 5.321, 19.986], [8.68, 5.517, 22.344], [7.207, 9.015, 23.732], [1.957, 10.377, 15.229], [4.977, 0.321, 16.106], [4.871, 0.36, 20.485], [8.352, 7.265, 24.155], [5.911, 3.77, 24.103], [5.955, 2.019, 22.146], [3.561, 3.942, 18.83], [1.957, 9.014, 23.733], [9.984, 3.76, 20.534], [5.118, 8.433, 14.102], [1.957, 5.516, 23.734], [4.544, 7.267, 22.633], [10.375, 7.209, 20.347], [2.454, 8.58, 19.042], [1.957, 2.016, 23.732], [0.661, 0.269, 24.105], [4.216, 2.088, 18.66], [9.794, 3.767, 22.632], [9.793, 7.268, 22.632], [0.66, 7.271, 24.108], [0.706, 2.02, 22.148], [7.333, 0.737, 19.256], [9.9, 0.192, 20.485], [3.834, 7.213, 18.777], [6.365, 5.531, 20.064], [3.429, 9.016, 22.344], [7.413, 5.597, 18.163], [8.517, 3.771, 18.505], [8.352, 0.265, 24.154], [4.134, 1.077, 13.677], [8.986, 0.105, 18.07], [4.747, 3.908, 20.484], [3.102, 7.263, 24.156], [3.428, 2.018, 22.342], [7.639, 7.103, 20.135], [8.679, 9.017, 22.343], [6.176, 4.534, 16.773], [3.103, 3.766, 24.157], [6.516, 3.049, 18.109], [9.792, 0.267, 22.63], [9.617, 2.084, 18.508], [5.931, 2.055, 19.882], [1.851, 0.474, 19.816], [4.542, 0.267, 22.631], [5.91, 0.271, 24.104], [0.708, 5.521, 22.149], [8.679, 2.018, 22.342], [5.91, 7.27, 24.107], [0.833, 9.193, 20.036], [0.707, 9.02, 22.148], [2.425, 5.791, 19.07], [5.931, 5.967, 15.429], [7.207, 5.516, 23.733], [5.957, 9.02, 22.149], [4.798, 7.211, 20.467], [7.39, 3.807, 20.244], [8.353, 3.766, 24.156], [0.517, 1.93, 20.022], [9.87, 8.751, 14.574], [4.937, 8.63, 17.883], [10.17, 8.926, 18.437], [3.835, 4.231, 16.786], [3.394, 0.092, 17.917], [0.259, 1.85, 15.113], [9.137, 7.455, 14.839], [9.12, 0.394, 13.896], [6.354, 9.172, 19.898], [8.756, 7.302, 16.341], [1.308, 1.064, 15.895], [3.137, 9.704, 13.134], [9.925, 6.236, 14.363], [7.734, 7.566, 14.108], [8.122, 3.899, 16.359], [9.41, 4.044, 14.484], [0.859, 0.646, 17.291], [6.571, 9.082, 15.988], [3.862, 6.085, 13.374], [8.467, 10.619, 16.247], [5.018, 5.515, 18.434], [2.561, 2.055, 16.239]]}, "notes_on_the_results": {"known_limit": "Where our DFT code holds a lanthanide's 4f shell in the core, it uses pslibrary's PAW files with an added f projector. That projector was set by agreement with VASP, so a repeat in VASP isn't wholly independent. "}, "run_times": ["melt and quench of 2 cells with the learned potential PET-MAD, 64 runs (166 atoms): 2,110 to 5,185 s each on 4 vCPUs (AMD EPYC, Intel Xeon).", "r²SCAN relaxation in our DFT code, 127 runs (166 atoms): 153 to 1,042 s each on 16 vCPUs (AMD EPYC, Intel Xeon).", "HSE06 single point in our DFT code, 4 runs (166 atoms): 473 to 722 s each on 16 vCPUs (AMD EPYC)."]}